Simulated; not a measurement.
{"material": "amorphous Ca₀.₇Si₀.₃O₁.₃ on Ga₂AsP", "family": "amorphous insulators on silicon, germanium and other cubic channels", "design": {"channel": "Ga2AsP", "host": "Ca", "guest": "Si", "share": 0.3, "nitrogen": 0}, "what": "one periodic stack of amorphous Ca₀.₇Si₀.₃O₁.₃ and Ga₂AsP(001), with two interfaces", "formula": "Ca42Ga48As20O90P20Si18", "method": "A stack is periodic, with two abrupt interfaces on Ga₂AsP(001), and has no native oxide, interlayer, hydrogen or fixed charge. Both of the channel's faces end in Ga. The insulator has just enough extra anions to take the electrons of the faces' cut bonds. The channel is an unstrained, ordered cell of eight atoms, and not a random alloy. The insulator was melted and quenched between the faces by the learned potential PET-MAD, with every mass set to 25 u, under restraints that keep the channel whole, its back bonds free of anions, the anions apart and the film unpolarised. Then r²SCAN relaxed it for up to about eight steps at one k-point, with the channel's inner planes held, and lined up the two sides by the potentials at their atoms. The insulator's edges are medians over 6 cells of the glass alone, which PET-MAD quenched and r²SCAN relaxed. They are from PBE0 with 1/ε∞ of exact exchange, in one snapshot of PET-MAD's zero-point and 300 K vibrations. The channel's edges are HSE06's at r²SCAN's lattice, with the valence edge raised as spin–orbit coupling raises r²SCAN's. The code is our DFT code, but for the channel's lattice and spin–orbit shift and the glass's ε∞, which are VASP's.", "check_against_measurements": {"summary": "This method failed its check, against internal photoemission from one group on 12 channels and photoemission from seven groups on silicon. Between channels, a change in the insulator's conduction edge over the channel's valence edge was 0.68 eV off (root mean square), where 0.5 was allowed and predicting no change gives 0.70. A change of insulator was 0.69 eV off for electrons, against 0.64, and 0.87 for holes, against 0.92. Without silica, both were about twice as far off as predicting no change. Against internal photoemission, the conduction edges of insulators other than silica lay 0.5 eV too low on silicon, on average, and 0.5 eV too high on germanium. Barriers for holes were 0.7 eV too high on average, and Al₂O₃'s and HfO₂'s on silicon 0.9 to 2.3 eV too high. Nine of the alloy channels weren't compared, SiGe among them. The channel's gap, which the barrier for electrons subtracts, is unchecked, as are the density, the permittivity and the bonds.", "properties": {}}, "caveats": ["The potential feels no long-range field, and it sets where the ions near the interface end up, and so the interface's dipole. Melting eight pairs again in r²SCAN moved their mean barriers by up to 0.7 eV, and the standard errors leave that out.", "A stack has a gap if r²SCAN gives it over 0.3 eV at its one k-point. The others are averaged in, and the mean is unsound if they are the majority.", "By our own rule, a cell is partly crystallised if its cations' strongest Bragg peak is over half a perfect crystal's. Glassy ones have 0.15 to 0.4 of it, and some lie between.", "The hybrid's gaps of these glasses can miss those of real films by about 2 eV either way. Silica's is 9.9 eV against a measured 8.9 (Afanas'ev and Stesmans, 2000)."], "this_stack": {"electron_barrier_ev": 1.802, "hole_barrier_ev": 2.719, "r2scan_gap_at_one_k_point_ev": 1.992}, "mean_of_all_stacks": {"electron_barrier_ev": 1.758, "hole_barrier_ev": 2.765, "percent_with_a_gap": 100.0}, "partly_crystallised": false, "strongest_bragg_peak_of_the_cations": 0.162, "mean_atom_of_the_channel_faces": {"bonds_to_insulator_anions": 1.938, "bonds_to_insulator_cations": 0.0, "bonds_along_the_face": 0.0, "share_with_under_four_bonds": 0.125}, "largest_force_left_ev_angstrom": 0.109, "quench_ps": 13.8, "structure_from_learned_potential": {"lattice_angstrom": [[11.115, 0.0, 0.0], [0.0, 11.115, 0.0], [0.0, 0.0, 35.242]], "sites_fractional": [["Ga", 0.9805, 0.9755, 0.3818], ["Ga", 0.2586, 0.2641, 0.3969], ["Ga", 0.0107, 0.5025, 0.3977], ["Ga", 0.2103, 0.7417, 0.4008], ["Ga", 0.5411, 0.0192, 0.3809], ["Ga", 0.7182, 0.239, 0.4], ["Ga", 0.469, 0.4761, 0.3949], ["Ga", 0.7845, 0.7734, 0.3984], ["P", 0.1233, 0.3712, 0.3566], ["As", 0.3727, 0.1245, 0.3561], ["P", 0.1261, 0.868, 0.3515], ["As", 0.3674, 0.635, 0.3595], ["P", 0.6176, 0.3726, 0.3578], ["As", 0.8714, 0.1405, 0.3561], ["P", 0.6379, 0.8604, 0.3548], ["As", 0.8796, 0.6242, 0.356], ["Ga", 0.0065, 0.2524, 0.3154], ["Ga", 0.2461, 0.9999, 0.3148], ["Ga", 0.001, 0.7436, 0.3135], ["Ga", 0.2456, 0.5039, 0.318], ["Ga", 0.5033, 0.2496, 0.3152], ["Ga", 0.7506, 0.0029, 0.3155], ["Ga", 0.5014, 0.7443, 0.3166], ["Ga", 0.7453, 0.5006, 0.3173], ["P", 0.125, 0.125, 0.276], ["As", 0.375, 0.375, 0.276], ["P", 0.125, 0.625, 0.276], ["As", 0.375, 0.875, 0.276], ["P", 0.625, 0.125, 0.276], ["As", 0.875, 0.375, 0.276], ["P", 0.625, 0.625, 0.276], ["As", 0.875, 0.875, 0.276], ["Ga", 0.0044, 0.0, 0.2365], ["Ga", 0.2456, 0.25, 0.2365], ["Ga", 0.0044, 0.5, 0.2365], ["Ga", 0.2456, 0.75, 0.2365], ["Ga", 0.5044, 0.0, 0.2365], ["Ga", 0.7456, 0.25, 0.2365], ["Ga", 0.5044, 0.5, 0.2365], ["Ga", 0.7456, 0.75, 0.2365], ["P", 0.125, 0.375, 0.1971], ["As", 0.375, 0.125, 0.1971], ["P", 0.125, 0.875, 0.1971], ["As", 0.375, 0.625, 0.1971], ["P", 0.625, 0.375, 0.1971], ["As", 0.875, 0.125, 0.1971], ["P", 0.625, 0.875, 0.1971], ["As", 0.875, 0.625, 0.1971], ["Ga", 0.0044, 0.25, 0.1577], ["Ga", 0.2456, 0.0, 0.1577], ["Ga", 0.0044, 0.75, 0.1577], ["Ga", 0.2456, 0.5, 0.1577], ["Ga", 0.5044, 0.25, 0.1577], ["Ga", 0.7456, 0.0, 0.1577], ["Ga", 0.5044, 0.75, 0.1577], ["Ga", 0.7456, 0.5, 0.1577], ["P", 0.125, 0.125, 0.1183], ["As", 0.375, 0.375, 0.1183], ["P", 0.125, 0.625, 0.1183], ["As", 0.375, 0.875, 0.1183], ["P", 0.625, 0.125, 0.1183], ["As", 0.875, 0.375, 0.1183], ["P", 0.625, 0.625, 0.1183], ["As", 0.875, 0.875, 0.1183], ["Ga", 0.0049, 0.0073, 0.0792], ["Ga", 0.2493, 0.2507, 0.0748], ["Ga", 0.0059, 0.5058, 0.0803], ["Ga", 0.2487, 0.7455, 0.0757], ["Ga", 0.5011, 0.0038, 0.0783], ["Ga", 0.7468, 0.2481, 0.0794], ["Ga", 0.5004, 0.4982, 0.0768], ["Ga", 0.7457, 0.7503, 0.0808], ["P", 0.1181, 0.3894, 0.0385], ["As", 0.3959, 0.1317, 0.0333], ["P", 0.1292, 0.8889, 0.0397], ["As", 0.3817, 0.6192, 0.0307], ["P", 0.6289, 0.3702, 0.039], ["As", 0.88, 0.1363, 0.038], ["P", 0.6221, 0.8692, 0.042], ["As", 0.8907, 0.6466, 0.0424], ["Ga", 0.9656, 0.3039, 0.9991], ["Ga", 0.2537, 0.0033, 0.9984], ["Ga", 0.9717, 0.818, 0.0025], ["Ga", 0.2375, 0.4929, 0.9916], ["Ga", 0.5586, 0.2301, 0.9895], ["Ga", 0.7444, 0.9984, 0.0073], ["Ga", 0.5529, 0.7257, 0.9964], ["Ga", 0.765, 0.5048, 0.0119], ["Si", 0.9543, 0.1563, 0.8697], ["O", 0.6776, 0.6162, 0.9815], ["O", 0.0432, 0.8196, 0.532], ["Ca", 0.9005, 0.5383, 0.7178], ["Ca", 0.1153, 0.268, 0.6226], ["O", 0.3513, 0.3834, 0.418], ["Ca", 0.5715, 0.9511, 0.6555], ["Ca", 0.6133, 0.8069, 0.8427], ["O", 0.7622, 0.8896, 0.7005], ["Ca", 0.4333, 0.7492, 0.5716], ["O", 0.7646, 0.4339, 0.5223], ["Ca", 0.7919, 0.042, 0.4584], ["O", 0.0119, 0.2881, 0.8654], ["O", 0.1708, 0.085, 0.5974], ["Ca", 0.9678, 0.7691, 0.8594], ["Si", 0.6819, 0.7806, 0.5092], ["O", 0.8829, 0.9048, 0.4162], ["O", 0.5416, 0.3813, 0.7605], ["Ca", 0.1027, 0.447, 0.544], ["O", 0.1617, 0.1346, 0.9854], ["O", 0.1429, 0.3252, 0.4882], ["O", 0.7056, 0.1936, 0.7576], ["O", 0.0485, 0.4844, 0.668], ["Ca", 0.3637, 0.7141, 0.9175], ["O", 0.069, 0.9015, 0.8232], ["Si", 0.4698, 0.5661, 0.8509], ["O", 0.461, 0.1966, 0.866], ["O", 0.2322, 0.1887, 0.9147], ["Ca", 0.0505, 0.0614, 0.5444], ["Ca", 0.6742, 0.9798, 0.7499], ["Ca", 0.7417, 0.1173, 0.8172], ["O", 0.8388, 0.8939, 0.9775], ["O", 0.9436, 0.4796, 0.4444], ["O", 0.9907, 0.6064, 0.9083], ["Ca", 0.1934, 0.9907, 0.9036], ["Ca", 0.2643, 0.8134, 0.8262], ["O", 0.6395, 0.0946, 0.413], ["Si", 0.4568, 0.838, 0.7468], ["Si", 0.7529, 0.7506, 0.6844], ["O", 0.2679, 0.5899, 0.6522], ["O", 0.8689, 0.967, 0.5447], ["Si", 0.1775, 0.2379, 0.9536], ["Si", 0.146, 0.1809, 0.4764], ["Si", 0.5916, 0.2123, 0.5848], ["Ca", 0.4536, 0.682, 0.6603], ["Ca", 0.2957, 0.8892, 0.48], ["O", 0.2679, 0.3555, 0.9629], ["O", 0.6748, 0.3122, 0.8196], ["O", 0.7096, 0.304, 0.581], ["O", 0.4953, 0.9469, 0.7176], ["O", 0.7906, 0.6941, 0.4417], ["O", 0.8407, 0.9433, 0.7919], ["Si", 0.98, 0.9852, 0.7985], ["Si", 0.4841, 0.0522, 0.858], ["O", 0.4221, 0.5215, 0.4998], ["O", 0.3648, 0.9695, 0.8651], ["O", 0.2024, 0.6011, 0.9508], ["Ca", 0.8185, 0.7075, 0.9375], ["Ca", 0.9716, 0.8673, 0.7163], ["O", 0.0222, 0.7668, 0.9563], ["Ca", 0.6703, 0.998, 0.5531], ["Ca", 0.9937, 0.7068, 0.4612], ["Ca", 0.3259, 0.1809, 0.5605], ["O", 0.1666, 0.7642, 0.8963], ["O", 0.6518, 0.7565, 0.6501], ["Ca", 0.2664, 0.4562, 0.7766], ["O", 0.9439, 0.3118, 0.5549], ["Ca", 0.365, 0.336, 0.9019], ["O", 0.8873, 0.769, 0.5893], ["O", 0.0056, 0.1324, 0.4814], ["O", 0.9381, 0.6265, 0.818], ["O", 0.0513, 0.4608, 0.7787], ["Si", 0.195, 0.4847, 0.6771], ["Ca", 0.9229, 0.3202, 0.4842], ["Ca", 0.3557, 0.4431, 0.6138], ["O", 0.1324, 0.6367, 0.5764], ["O", 0.3273, 0.8734, 0.7668], ["O", 0.2451, 0.3552, 0.6614], ["O", 0.8895, 0.7119, 0.6717], ["O", 0.4116, 0.8524, 0.6268], ["O", 0.8543, 0.4126, 0.9785], ["Ca", 0.2243, 0.9208, 0.6349], ["O", 0.2251, 0.0985, 0.5063], ["Ca", 0.6481, 0.2749, 0.8846], ["Ca", 0.22, 0.7211, 0.7294], ["O", 0.161, 0.8318, 0.4407], ["Si", 0.82, 0.3878, 0.5634], ["Ca", 0.9925, 0.6231, 0.6234], ["O", 0.5674, 0.8121, 0.7766], ["Ca", 0.6129, 0.4877, 0.9367], ["O", 0.6697, 0.9094, 0.4891], ["O", 0.194, 0.1649, 0.4329], ["O", 0.5112, 0.5777, 0.5933], ["Ca", 0.5909, 0.5927, 0.7595], ["Ca", 0.5534, 0.4464, 0.5448], ["Ca", 0.4943, 0.9761, 0.9434], ["O", 0.8088, 0.1619, 0.8782], ["O", 0.7153, 0.6463, 0.7141], ["O", 0.1819, 0.6492, 0.7964], ["O", 0.2258, 0.5182, 0.7203], ["O", 0.556, 0.1598, 0.5427], ["O", 0.0409, 0.0269, 0.7589], ["O", 0.0397, 0.29, 0.952], ["O", 0.6018, 0.5923, 0.8307], ["O", 0.538, 0.3009, 0.9432], ["O", 0.2717, 0.7928, 0.5361], ["Ca", 0.7105, 0.6602, 0.5967], ["Ca", 0.0684, 0.2707, 0.7983], ["O", 0.7504, 0.4487, 0.8946], ["O", 0.7698, 0.4409, 0.764], ["Ca", 0.7436, 0.5107, 0.4589], ["O", 0.6131, 0.6573, 0.4951], ["O", 0.5909, 0.0036, 0.8872], ["O", 0.6467, 0.0882, 0.9741], ["O", 0.4332, 0.7099, 0.7244], ["Ca", 0.2426, 0.4939, 0.4637], ["O", 0.2553, 0.2407, 0.78], ["Si", 0.0438, 0.6068, 0.7866], ["Si", 0.6751, 0.331, 0.7716], ["O", 0.2253, 0.3453, 0.5772], ["O", 0.4049, 0.728, 0.4598], ["O", 0.6253, 0.799, 0.5525], ["O", 0.5455, 0.0472, 0.8157], ["O", 0.5283, 0.7796, 0.9485], ["O", 0.1628, 0.8996, 0.6948], ["O", 0.1339, 0.6015, 0.4161], ["O", 0.0115, 0.6834, 0.7473], ["Ca", 0.9371, 0.4123, 0.9129], ["O", 0.7878, 0.8114, 0.8859], ["O", 0.4782, 0.298, 0.594], ["O", 0.3946, 0.4594, 0.8299], ["O", 0.5484, 0.5418, 0.4362], ["O", 0.7733, 0.2674, 0.4467], ["O", 0.6215, 0.0958, 0.6109], ["O", 0.8262, 0.7458, 0.5165], ["Ca", 0.445, 0.2581, 0.8031], ["Ca", 0.7827, 0.4943, 0.8312], ["Si", 0.1503, 0.7131, 0.5382], ["Si", 0.4877, 0.6181, 0.4719], ["Si", 0.9031, 0.8256, 0.5485], ["O", 0.3033, 0.9298, 0.955], ["O", 0.4164, 0.7047, 0.8537], ["O", 0.1298, 0.6166, 0.5037], ["O", 0.9588, 0.1137, 0.8235], ["Ca", 0.7946, 0.9912, 0.9147], ["O", 0.847, 0.4998, 0.5916], ["Ca", 0.2351, 0.0411, 0.742], ["O", 0.4663, 0.5262, 0.8967], ["O", 0.9978, 0.0469, 0.8961], ["Si", 0.0994, 0.6805, 0.9283]]}, "structure_after_r2scan": {"lattice_angstrom": [[11.115, 0.0, 0.0], [0.0, 11.115, 0.0], [0.0, 0.0, 35.242]], "sites_fractional": [["Ga", 0.9874, 0.9685, 0.384], ["Ga", 0.2558, 0.2594, 0.3967], ["Ga", 0.0105, 0.5044, 0.3972], ["Ga", 0.2285, 0.7298, 0.4101], ["Ga", 0.5347, 0.0168, 0.3812], ["Ga", 0.7134, 0.2386, 0.3972], ["Ga", 0.4622, 0.4727, 0.3939], ["Ga", 0.7789, 0.7717, 0.3978], ["P", 0.1209, 0.3695, 0.3567], ["As", 0.3698, 0.1238, 0.3552], ["P", 0.1351, 0.8635, 0.3543], ["As", 0.3636, 0.6314, 0.3587], ["P", 0.6145, 0.3743, 0.3565], ["As", 0.874, 0.1344, 0.3571], ["P", 0.6334, 0.8601, 0.3543], ["As", 0.8804, 0.6267, 0.3556], ["Ga", 0.0047, 0.2498, 0.3156], ["Ga", 0.2417, 0.9964, 0.3149], ["Ga", 0.0063, 0.7483, 0.3147], ["Ga", 0.2424, 0.5016, 0.3176], ["Ga", 0.5027, 0.2487, 0.3149], ["Ga", 0.7496, 0.0018, 0.3159], ["Ga", 0.499, 0.742, 0.3163], ["Ga", 0.7453, 0.5015, 0.317], ["P", 0.125, 0.125, 0.276], ["As", 0.375, 0.375, 0.276], ["P", 0.125, 0.625, 0.276], ["As", 0.375, 0.875, 0.276], ["P", 0.625, 0.125, 0.276], ["As", 0.875, 0.375, 0.276], ["P", 0.625, 0.625, 0.276], ["As", 0.875, 0.875, 0.276], ["Ga", 0.0044, 0.0, 0.2365], ["Ga", 0.2456, 0.25, 0.2365], ["Ga", 0.0044, 0.5, 0.2365], ["Ga", 0.2456, 0.75, 0.2365], ["Ga", 0.5044, 0.0, 0.2365], ["Ga", 0.7456, 0.25, 0.2365], ["Ga", 0.5044, 0.5, 0.2365], ["Ga", 0.7456, 0.75, 0.2365], ["P", 0.125, 0.375, 0.1971], ["As", 0.375, 0.125, 0.1971], ["P", 0.125, 0.875, 0.1971], ["As", 0.375, 0.625, 0.1971], ["P", 0.625, 0.375, 0.1971], ["As", 0.875, 0.125, 0.1971], ["P", 0.625, 0.875, 0.1971], ["As", 0.875, 0.625, 0.1971], ["Ga", 0.0044, 0.25, 0.1577], ["Ga", 0.2456, 0.0, 0.1577], ["Ga", 0.0044, 0.75, 0.1577], ["Ga", 0.2456, 0.5, 0.1577], ["Ga", 0.5044, 0.25, 0.1577], ["Ga", 0.7456, 0.0, 0.1577], ["Ga", 0.5044, 0.75, 0.1577], ["Ga", 0.7456, 0.5, 0.1577], ["P", 0.125, 0.125, 0.1183], ["As", 0.375, 0.375, 0.1183], ["P", 0.125, 0.625, 0.1183], ["As", 0.375, 0.875, 0.1183], ["P", 0.625, 0.125, 0.1183], ["As", 0.875, 0.375, 0.1183], ["P", 0.625, 0.625, 0.1183], ["As", 0.875, 0.875, 0.1183], ["Ga", 0.0035, 0.0074, 0.0795], ["Ga", 0.2477, 0.2502, 0.075], ["Ga", 0.0048, 0.5068, 0.08], ["Ga", 0.2484, 0.7437, 0.0759], ["Ga", 0.5018, 0.0021, 0.0784], ["Ga", 0.7462, 0.2473, 0.0794], ["Ga", 0.4998, 0.4978, 0.0766], ["Ga", 0.7457, 0.7486, 0.0806], ["P", 0.1142, 0.3855, 0.0386], ["As", 0.392, 0.1298, 0.0344], ["P", 0.1235, 0.8833, 0.041], ["As", 0.3767, 0.6146, 0.0305], ["P", 0.6251, 0.3665, 0.0394], ["As", 0.8776, 0.1332, 0.0379], ["P", 0.6181, 0.8632, 0.0421], ["As", 0.8869, 0.6427, 0.041], ["Ga", 0.9611, 0.3001, 0.9991], ["Ga", 0.2469, 0.9999, 0.0014], ["Ga", 0.9689, 0.8133, 0.0018], ["Ga", 0.231, 0.4874, 0.9912], ["Ga", 0.5522, 0.2247, 0.9905], ["Ga", 0.7404, 0.9938, 0.0083], ["Ga", 0.5469, 0.7175, 0.996], ["Ga", 0.76, 0.4989, 0.0111], ["Si", 0.953, 0.1413, 0.8688], ["O", 0.67, 0.607, 0.9807], ["O", 0.0322, 0.7991, 0.5308], ["Ca", 0.886, 0.5143, 0.7174], ["Ca", 0.1073, 0.2575, 0.6294], ["O", 0.3488, 0.3779, 0.4183], ["Ca", 0.5574, 0.939, 0.6544], ["Ca", 0.6006, 0.7868, 0.8369], ["O", 0.7536, 0.8652, 0.7004], ["Ca", 0.4265, 0.7533, 0.5693], ["O", 0.7352, 0.4384, 0.521], ["Ca", 0.7888, 0.0425, 0.4546], ["O", 0.0127, 0.2718, 0.8629], ["O", 0.1527, 0.0786, 0.5997], ["Ca", 0.9528, 0.7536, 0.8586], ["Si", 0.6689, 0.793, 0.509], ["O", 0.8784, 0.9002, 0.4155], ["O", 0.5306, 0.3522, 0.7597], ["Ca", 0.0639, 0.4375, 0.5449], ["O", 0.1549, 0.1322, 0.9888], ["O", 0.1238, 0.3164, 0.4885], ["O", 0.6951, 0.1645, 0.7598], ["O", 0.0398, 0.4558, 0.668], ["Ca", 0.3603, 0.711, 0.9144], ["O", 0.0581, 0.8798, 0.8204], ["Si", 0.4577, 0.5478, 0.8484], ["O", 0.445, 0.1769, 0.8639], ["O", 0.2287, 0.1733, 0.9176], ["Ca", 0.0185, 0.0906, 0.5474], ["Ca", 0.6661, 0.9566, 0.7495], ["Ca", 0.7308, 0.0924, 0.8204], ["O", 0.8349, 0.8896, 0.978], ["O", 0.9328, 0.4835, 0.4425], ["O", 0.9815, 0.5968, 0.9092], ["Ca", 0.1892, 0.9753, 0.9075], ["Ca", 0.2467, 0.7866, 0.8251], ["O", 0.6354, 0.0956, 0.4115], ["Si", 0.4456, 0.8161, 0.7448], ["Si", 0.741, 0.7281, 0.683], ["O", 0.2414, 0.5891, 0.6532], ["O", 0.8672, 0.9582, 0.5498], ["Si", 0.1717, 0.2296, 0.9553], ["Si", 0.1278, 0.1739, 0.4751], ["Si", 0.5602, 0.2117, 0.5851], ["Ca", 0.4412, 0.6684, 0.6574], ["Ca", 0.2616, 0.8987, 0.4823], ["O", 0.2608, 0.3488, 0.9629], ["O", 0.6594, 0.2876, 0.8202], ["O", 0.6798, 0.303, 0.5786], ["O", 0.4848, 0.927, 0.7166], ["O", 0.7756, 0.6958, 0.442], ["O", 0.8269, 0.9202, 0.7933], ["Si", 0.9658, 0.9653, 0.7976], ["Si", 0.485, 0.0342, 0.8642], ["O", 0.4082, 0.5293, 0.4975], ["O", 0.3803, 0.9414, 0.8788], ["O", 0.1968, 0.5948, 0.9505], ["Ca", 0.8118, 0.7012, 0.9387], ["Ca", 0.9589, 0.8457, 0.7153], ["O", 0.0191, 0.7644, 0.9552], ["Ca", 0.6663, 0.008, 0.5535], ["Ca", 0.9823, 0.7018, 0.4607], ["Ca", 0.3004, 0.1745, 0.5612], ["O", 0.1597, 0.7517, 0.8948], ["O", 0.6417, 0.7396, 0.6484], ["Ca", 0.2461, 0.4362, 0.7768], ["O", 0.9052, 0.2864, 0.5466], ["Ca", 0.358, 0.3205, 0.9026], ["O", 0.8828, 0.7484, 0.5887], ["O", 0.9863, 0.1275, 0.4768], ["O", 0.9241, 0.6072, 0.8177], ["O", 0.0319, 0.4418, 0.7762], ["Si", 0.186, 0.4721, 0.677], ["Ca", 0.9098, 0.3188, 0.4792], ["Ca", 0.3197, 0.4537, 0.6068], ["O", 0.1314, 0.6195, 0.5761], ["O", 0.3173, 0.8505, 0.7662], ["O", 0.2496, 0.3528, 0.6591], ["O", 0.8774, 0.6875, 0.6706], ["O", 0.3985, 0.8434, 0.6265], ["O", 0.8495, 0.4062, 0.978], ["Ca", 0.2103, 0.9113, 0.6348], ["O", 0.1989, 0.0916, 0.5071], ["Ca", 0.6387, 0.2511, 0.8871], ["Ca", 0.2083, 0.702, 0.7272], ["O", 0.1403, 0.8304, 0.4411], ["Si", 0.7946, 0.3763, 0.5593], ["Ca", 0.9884, 0.6054, 0.6236], ["O", 0.5577, 0.7873, 0.7735], ["Ca", 0.6034, 0.4797, 0.9352], ["O", 0.6693, 0.9255, 0.4909], ["O", 0.1881, 0.161, 0.4331], ["O", 0.4931, 0.5772, 0.5905], ["Ca", 0.5757, 0.5642, 0.7567], ["Ca", 0.5301, 0.4416, 0.5427], ["Ca", 0.4848, 0.968, 0.9459], ["O", 0.8104, 0.154, 0.8793], ["O", 0.7012, 0.6218, 0.712], ["O", 0.1656, 0.6266, 0.7956], ["O", 0.2166, 0.4999, 0.7204], ["O", 0.5235, 0.1496, 0.5445], ["O", 0.0219, 0.0091, 0.7575], ["O", 0.034, 0.2814, 0.9518], ["O", 0.589, 0.5705, 0.8276], ["O", 0.5285, 0.2932, 0.9438], ["O", 0.2617, 0.7773, 0.5335], ["Ca", 0.7027, 0.6502, 0.5935], ["Ca", 0.0486, 0.2495, 0.7948], ["O", 0.7403, 0.4309, 0.8937], ["O", 0.7578, 0.4124, 0.7639], ["Ca", 0.729, 0.5089, 0.4557], ["O", 0.5765, 0.6923, 0.4915], ["O", 0.5965, 0.0302, 0.8951], ["O", 0.6391, 0.0836, 0.9769], ["O", 0.4195, 0.6901, 0.7217], ["Ca", 0.2309, 0.4797, 0.4648], ["O", 0.2377, 0.2185, 0.7787], ["Si", 0.0269, 0.5871, 0.7855], ["Si", 0.6629, 0.3029, 0.7723], ["O", 0.186, 0.3333, 0.5775], ["O", 0.3652, 0.7183, 0.4509], ["O", 0.6184, 0.8084, 0.5532], ["O", 0.5452, 0.9977, 0.8234], ["O", 0.5217, 0.7705, 0.9481], ["O", 0.1503, 0.8836, 0.6947], ["O", 0.1358, 0.5933, 0.4185], ["O", 0.9962, 0.6635, 0.7462], ["Ca", 0.929, 0.3983, 0.9112], ["O", 0.7774, 0.8027, 0.8864], ["O", 0.4486, 0.303, 0.5918], ["O", 0.3804, 0.442, 0.8277], ["O", 0.5364, 0.5495, 0.4348], ["O", 0.7557, 0.2802, 0.4442], ["O", 0.5961, 0.1001, 0.6126], ["O", 0.8089, 0.7453, 0.5168], ["Ca", 0.4263, 0.2441, 0.8034], ["Ca", 0.7682, 0.4715, 0.8303], ["Si", 0.1413, 0.6959, 0.5373], ["Si", 0.4656, 0.6261, 0.468], ["Si", 0.8962, 0.8153, 0.5491], ["O", 0.2946, 0.9208, 0.9593], ["O", 0.4054, 0.6867, 0.8501], ["O", 0.1146, 0.5983, 0.5037], ["O", 0.9477, 0.0931, 0.823], ["Ca", 0.7921, 0.9829, 0.9158], ["O", 0.8489, 0.4798, 0.5871], ["Ca", 0.2196, 0.0182, 0.7429], ["O", 0.4568, 0.5114, 0.8942], ["O", 0.9975, 0.0316, 0.8949], ["Si", 0.0926, 0.6717, 0.9279]]}, "definitions": "The barrier for holes is the channel's valence edge less the insulator's, and that for electrons is the insulator's conduction edge less the channel's. By our own rule, the glass's valence edge passes over one filled level for every 20 anions, which in oxides usually puts it 0.2 to 0.7 eV under the highest, and with nitrogen can put it further. Its conduction edge passes over up to as many empty levels that are spread over fewer than ten atoms.", "run_times": ["r²SCAN and HSE06 on the channel's crystal in our DFT code (8 atoms): 49 s on 16 vCPUs (AMD EPYC).", "melt, quench and vibrations of the glass with PET-MAD, 6 runs (115 atoms): 1,193 to 2,113 s each on 4 vCPUs (Intel Xeon).", "r²SCAN relaxation of the glass in our DFT code, 6 runs (115 atoms): 186 to 749 s each on 16 vCPUs (AMD EPYC).", "levels of the glass in our DFT code, once with HSE06 and twice with dielectric-dependent PBE0, 6 runs (115 atoms): 310 to 515 s each on 16 vCPUs (AMD EPYC).", "melt and quench of the insulator on the channel with PET-MAD, 10 runs (238 atoms): 510 to 1,295 s each on 16 vCPUs (AMD EPYC, Intel Xeon).", "r²SCAN relaxation of the stack in our DFT code, 10 runs (238 atoms): 265 to 829 s each on 16 vCPUs (AMD EPYC, Intel Xeon)."]}